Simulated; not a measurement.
{"fragment": "BC", "formula": "BC", "face": "Mo(321)", "about": "Part of a survey of atoms and small clusters of C, B, Si and P, some with N or O, which a precursor or co-reactant might leave in the thermal atomic layer deposition of Mo on itself. The slab was cut from the crystal at rev-vdW-DF2's lattice (a = 3.149 Å), and is 8.2 Å thick, with its lowest 45% of atoms held. It has narrow (110) terraces, between close-packed steps. In rev-vdW-DF2's tests of this slab with Cl, CO and an adatom, a finer k-mesh than the energies' moved an energy of adsorption by up to 0.02 eV (0.9%), a wider cell (where the site was the same) by 0.010 eV (0.5%), and more held layers by 0.007 eV (0.4%), where the percentages are of those energies' mean size.", "method": "Plane-wave PAW DFT. rev-vdW-DF2 made the structures and vibrations, from starts that learned potentials proposed, and r²SCAN+rVV10, optB88-vdW and RPBE are single points on those structures. optB88-vdW is close kin to rev-vdW-DF2, so their agreement shows little, and RPBE has no dispersion, so it binds large fragments too weakly. A star marks what is adsorbed. Each fragment is alone in its cell on a clean face, where a film that grows is crowded and rough. Energies are electronic, with no zero-point energy unless they say so. The slab is Mo66, with its lowest 30 atoms held, in a cell of 1.11 nm² by 22.5 Å, with a dipole correction. Its k-mesh is 2×2 shifted for structures and 3×3 for energies, which are extrapolated from a Gaussian smearing of 0.2 eV. Each energy had a search for lower electronic states. rev-vdW-DF2's also tested for a magnet, and the other methods have spin only where it found one. Free molecules and solids were relaxed in rev-vdW-DF2 too, in cells and meshes of their own, and each method has one cutoff for them and the slab. Atoms count as bonded within 1.22 times the sum of their covalent radii plus 0.1 Å, and hollows of different stacking aren't told apart. Wavenumbers are with the slab held still, so by the reduced mass the stretch of a bond to one of its atoms is too low, by up to about half where that atom is much the lighter.", "search": "The learned potential PET-MAD relaxed 40 starts, which were made by docking it at random sites. It then tried 16 changes to the lowest. Another learned potential relaxed 48 more starts. DFT relaxed 3 of the proposed structures.", "known_errors": ["Against 9 binding energies of H, O and small molecules on Ru, Rh and Ir, derived from measurements, the mean absolute error was 0.33 eV (29% of the mean size) in rev-vdW-DF2, 0.49 (43%) in r²SCAN+rVV10, 0.33 (29%) in optB88-vdW and 0.29 (25%) in RPBE. In rev-vdW-DF2, all of them were too strong. RPBE's error is mostly that of NH₃ and two alkanes, which it binds too weakly or not at all. In rev-vdW-DF2, 7 differences between them of over 0.2 eV (0.61 on average) were 25% off, and 100% had the right sign. So rev-vdW-DF2 missed our pass mark (0.2 eV and 25%, with differences under 50% off and 85% right in sign). Trends between faces are barely tested. No measured case had a halogen, a precursor or a large ligand, or was on Mo or a compound.", "No measured case had B, Si, P, a bare cluster or a C–C scission, and the error in an energy of formation grows with each atom.", "A random 75 early fragments were searched again, about three times as hard and from another seed. In rev-vdW-DF2 that found a state over 0.1 eV lower (3% of a mean formation energy) in 6 of them, by at most 0.8 eV. The larger ones among them had had about 50 to 65 starts on PET-MAD, where later ones have 112."], "formation_energy_eV": {"reaction": "BH3(g) + CH4(g) → BC* + 3.5 H2(g)", "rev-vdW-DF2": -0.88, "r²SCAN+rVV10": -0.87, "optB88-vdW": -0.69, "RPBE": -0.31, "range": "0.57 eV, 83% of their mean size (0.19 eV without RPBE)", "signs": "agree"}, "in_rev-vdW-DF2": {"bonded": "B to 4 Mo; C to 3 Mo", "bonds_to_the_slab_Å": {"B1–Mo(s)": [2.22, 2.27, 2.42, 2.48], "C2–Mo(s)": [2.02, 2.14, 2.24]}, "own_bonds_Å": {"B1–C2": 1.49}, "bader_charge_e": -1.38, "bader_charges_e": {"B1": 0.27, "C2": -1.65}, "work_function_eV": {"clean": 4.45, "with_it": 4.64}, "d_band_centre_of_the_bonded_atoms_when_clean_eV": -0.19, "largest_move_of_a_slab_atom_Å": 0.17, "wavenumbers_cm-1": "226 378 437 451 555 1112", "poses_and_their_eV_above_it_on_the_structures_mesh": [["B to 4 Mo; C to 3 Mo", 0.0], ["B to 3 Mo; C to 4 Mo", 0.32], ["B to 5 Mo; C to 4 Mo", 0.38]], "structure_Å": "B1 0.00 0.00 0.33; C2 -1.45 -0.15 0.65; Mo(s) -1.27 0.50 -1.49; Mo(s) 0.83 -1.43 -1.43; Mo(s) 1.70 1.00 -0.68; Mo(s) -1.17 -2.17 0.01; Mo(s) -3.38 -0.26 0.09"}, "run_times": ["a search for a fragment's poses with the learned potential PET-MAD (68 atoms): 83 s on 16 vCPUs (AMD EPYC).", "relaxations with a learned potential, and not DFT (68 atoms): 5 s on one shared H100.", "rev-vdW-DF2 relaxation of a slab, 4 runs (66 to 68 atoms): 29 to 143 s each on 16 vCPUs (AMD EPYC, Intel Xeon).", "rev-vdW-DF2 single point on a slab, with a search for lower electronic states, 3 runs (66 to 68 atoms): 15 to 735 s each on 16 vCPUs (AMD EPYC, Intel Xeon).", "r²SCAN+rVV10 single point on a slab, with a search for lower electronic states, 2 runs (66 to 68 atoms): 109 to 420 s each on 16 vCPUs (AMD EPYC, Intel Xeon).", "optB88-vdW single point on a slab, with a search for lower electronic states, 2 runs (66 to 68 atoms): 31 to 142 s each on 16 vCPUs (AMD EPYC, Intel Xeon).", "RPBE single point on a slab, with a search for lower electronic states, 2 runs (66 to 68 atoms): 29 to 130 s each on 16 vCPUs (AMD EPYC, Intel Xeon).", "rev-vdW-DF2 force constants of an adsorbate by finite differences in the DFT code (68 atoms): 151 s on 16 vCPUs (AMD EPYC)."]}